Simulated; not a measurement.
{"formula": "C14H12F2N4S2", "space_group": "P-1", "property": "spin–orbit splittings at the band edges", "method": {"name": "r²SCAN with spin–orbit coupling", "program": "dft", "known_error": "In our tests on 11 semiconductors with no atom heavier than tellurium, r²SCAN's split-off energies were typically 5% under the measured ones (in Carrier and Wei, arXiv:cond-mat/0403409), while its gaps are usually too narrow, and its spin splittings have had only one test against measurement (Sakano et al., arXiv:1205.3005)."}, "notes": ["The bands, and so the gap, were made self-consistent with spin–orbit coupling, with no atom moved.", "The crystal has an inversion, which with time reversal keeps every level twofold, so no band's spins are split.", "Coordinates of k are in the reciprocal axes of the conventional cell.", "The remaining notes are on the crystal's structure and ground state.", "In a crystal of molecules, the gap in r²SCAN+rVV10 was typically 35 to 45% narrower than by G₀W₀ in our tests."], "values": {"r²SCAN_gap_without_the_coupling_eV": 3.11, "r²SCAN_gap_with_the_coupling_eV": 3.11, "valence_top_at": "zone-boundary point k = (0.5, 0, 0)", "conduction_bottom_at": "zone-boundary point k = (0.5, 0, −0.5)", "valence_spin_splitting_meV": 0, "valence_spin_splitting_coefficient_α_eV_Å": 0, "conduction_spin_splitting_meV": 0, "conduction_spin_splitting_coefficient_α_eV_Å": 0}, "structure": {"cell": {"a": 7.938, "b": 8.109, "c": 11.186, "alpha": 104.41, "beta": 93.52, "gamma": 98.32}, "sites": [["C", "2i", 0.0019, 0.2281, 0.0689], ["C", "2i", 0.0392, 0.2434, 0.9518], ["C", "2i", 0.0388, 0.8586, 0.601], ["C", "2i", 0.0681, 0.6878, 0.1193], ["C", "2i", 0.0747, 0.2568, 0.4939], ["C", "2i", 0.1461, 0.7199, 0.8845], ["C", "2i", 0.1585, 0.6485, 0.4155], ["C", "2i", 0.1729, 0.0449, 0.7583], ["C", "2i", 0.215, 0.6397, 0.0723], ["C", "2i", 0.2132, 0.8578, 0.5884], ["C", "2i", 0.2554, 0.6573, 0.9564], ["C", "2i", 0.3756, 0.4232, 0.6306], ["C", "2i", 0.4375, 0.0628, 0.1995], ["C", "2i", 0.4836, 0.0321, 0.7158], ["H", "2i", 0.0358, 0.6699, 0.2084], ["H", "2i", 0.0862, 0.1757, 0.1241], ["H", "2i", 0.1766, 0.7261, 0.7925], ["H", "2i", 0.2024, 0.5579, 0.3397], ["H", "2i", 0.2988, 0.0228, 0.1875], ["H", "2i", 0.3246, 0.387, 0.7103], ["H", "2i", 0.3438, 0.5476, 0.6255], ["H", "2i", 0.4648, 0.202, 0.2401], ["H", "2i", 0.4642, 0.993, 0.3737], ["H", "2i", 0.4858, 0.0344, 0.1085], ["H", "2i", 0.5136, 0.4284, 0.6362], ["H", "2i", 0.4915, 0.8285, 0.244], ["N", "2i", 0.0114, 0.3619, 0.5862], ["N", "2i", 0.0157, 0.9764, 0.7082], ["N", "2i", 0.2799, 0.7554, 0.4978], ["N", "2i", 0.2984, 0.9806, 0.6895], ["S", "2i", 0.2373, 0.194, 0.9015], ["S", "2i", 0.2939, 0.2616, 0.4895], ["F", "2i", 0.3205, 0.5693, 0.1364], ["F", "2i", 0.4008, 0.6105, 0.9159]], "relaxed_in": "r²SCAN+rVV10", "starting_structure": "a measured one from the Crystallography Open Database"}, "ground_state": {"method": "r²SCAN+rVV10", "program": "dft", "energy_above_hull_meV_per_atom": 281, "magnetic_order": "none"}, "notes_on_the_results": {"notes": ["Without the coupling, neither edge is a threefold level that lies clear of the other bands, so no split-off energy is given."]}, "run_times": {"this_property": ["r²SCAN single point, 2 runs (68 atoms): 16 s (18 k-points) and 55 s (72 k-points) on 16 vCPUs (Intel Xeon).", "r²SCAN single point with band energies, 2 runs (68 atoms, 18 k-points): 31 s (bands at 34 k-points) and 87 s (bands at 70 k-points) on 16 vCPUs (Intel Xeon).", "r²SCAN+SOC single point with band energies (68 atoms, 18 k-points, with a search for the band edges over many further k-points): 51 s on 16 vCPUs (Intel Xeon).", "Together these used 64 vCPU-minutes."]}}